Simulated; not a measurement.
{"formula": "Ba3V4O13", "space_group": "C2/c", "property": "infrared spectrum", "method": {"name": "r²SCAN, from the harmonic vibrations at Γ and the Born charges", "program": "dft", "known_error": "In our tests of r²SCAN on 200 measured infrared and Raman lines of 41 crystals, half of the frequencies were within 1.6% and nine in ten within 7%, soft ones worst, but no intensity was compared with a measurement."}, "notes": ["By symmetry, the optical modes are 29Ag + 31Bg, seen in Raman spectra alone; and 28Au + 29Bu, seen in infrared spectra alone.", "The lines are at their harmonic, transverse frequencies. Stability away from Γ wasn't calculated. Only some are described one by one, mostly the strongest. Intensities are areas, averaged over directions and for a mole of the formula as it's written. A relative one has the largest as 100, and is null where symmetry forbids the line. Brackets give the direction of the field that is absorbed. Only the main shares of the kinetic energy are given. A line with no motion named may still stretch bonds.", "The remaining notes are on the crystal's structure and ground state.", "In our tests on thirteen oxides of pentavalent V, the gap in r²SCAN was from 13% narrower than the measured one to 30% wider, and more often wider."], "caution": "Some of these results are doubtful; see the notes after them.", "structure": {"cell": {"a": 15.964, "b": 8.874, "c": 10.247, "beta": 111.58}, "sites": [["Ba", "4e", 0, 0.0998, 0.25], ["Ba", "8f", 0.2029, 0.1713, 0.6899], ["V", "8f", 0.0904, 0.1931, -0.0018], ["V", "8f", 0.1108, 0.4767, 0.3647], ["O", "4e", 0, 0.4227, 0.25], ["O", "8f", 0.0198, 0.1584, 0.5459], ["O", "8f", 0.1105, 0.3937, -0.0062], ["O", "8f", 0.1298, 0.0963, 0.8914], ["O", "8f", 0.1438, 0.138, 0.1659], ["O", "8f", 0.1619, 0.3184, 0.4356], ["O", "8f", 0.1669, 0.4516, 0.7729]], "relaxed_in": "r²SCAN", "starting_structure": "a measured one from the Crystallography Open Database"}, "values": {"infrared_active_lines": 57, "strongest_line_cm-1": 808, "its_intensity_km_per_mol": 3298, "total_intensity_km_per_mol": 14321, "highest_polar_longitudinal_frequency_cm-1": 986, "lines": [{"frequency_cm-1": 51, "symmetry": "Bg", "relative_intensity": null, "raman_active": true, "kinetic_energy": "O 50%, Ba 32%, V 19%"}, {"frequency_cm-1": 739, "symmetry": "Bu (⊥ b)", "relative_intensity": 36, "raman_active": false, "kinetic_energy": "O 79%, V 21%", "motion": "stretches V–O antisymmetrically"}, {"frequency_cm-1": 808, "symmetry": "Au (∥ b)", "relative_intensity": 100, "raman_active": false, "kinetic_energy": "O 74%, V 26%", "motion": "stretches V–O"}, {"frequency_cm-1": 844, "symmetry": "Bu (⊥ b)", "relative_intensity": 39, "raman_active": false, "kinetic_energy": "O 65%, V 35%", "motion": "stretches V–O antisymmetrically"}, {"frequency_cm-1": 854, "symmetry": "Bu (⊥ b)", "relative_intensity": 43, "raman_active": false, "kinetic_energy": "O 71%, V 29%", "motion": "stretches V–O"}, {"frequency_cm-1": 884, "symmetry": "Bu (⊥ b)", "relative_intensity": 83, "raman_active": false, "kinetic_energy": "O 69%, V 31%", "motion": "stretches V–O antisymmetrically"}, {"frequency_cm-1": 910, "symmetry": "Bu (⊥ b)", "relative_intensity": 11, "raman_active": false, "kinetic_energy": "O 89%", "motion": "stretches V–O"}, {"frequency_cm-1": 914, "symmetry": "Bu (⊥ b)", "relative_intensity": 16, "raman_active": false, "kinetic_energy": "O 70%, V 30%", "motion": "stretches V–O antisymmetrically"}, {"frequency_cm-1": 915, "symmetry": "Au (∥ b)", "relative_intensity": 19, "raman_active": false, "kinetic_energy": "O 81%, V 19%", "motion": "stretches V–O"}, {"frequency_cm-1": 968, "symmetry": "Au (∥ b)", "relative_intensity": 5, "raman_active": false, "kinetic_energy": "O 78%, V 22%", "motion": "stretches V–O"}], "all_absorbing_lines_cm-1": [55, 56, 65, 70, 71, 74, 84, 84, 98, 100, 111, 117, 127, 135, 136, 152, 155, 162, 167, 174, 176, 188, 193, 232, 233, 245, 246, 259, 277, 282, 308, 327, 351, 352, 353, 362, 371, 381, 387, 397, 415, 488, 559, 583, 739, 808, 844, 854, 859, 884, 893, 910, 914, 915, 942, 952, 968], "their_relative_intensities": [1, 0, 0, 2, 0, 0, 0, 2, 1, 0, 4, 4, 1, 2, 8, 6, 5, 0, 0, 2, 0, 1, 0, 0, 0, 1, 1, 1, 0, 0, 0, 0, 1, 4, 5, 0, 2, 2, 0, 2, 4, 5, 1, 1, 36, 100, 39, 43, 4, 83, 2, 11, 16, 19, 3, 3, 5]}, "ground_state": {"method": "r²SCAN", "program": "dft", "energy_above_hull_meV_per_atom": 2, "magnetic_order": "none"}, "notes_on_the_results": {"notes": ["The second strongest line, at 884 cm⁻¹, is 83% as strong as the strongest, so a small error could make them change places.", "The Born charges, as means over directions and each element's atoms, are 2.92 for Ba, 3.52 for V and −1.76 for O."]}, "run_times": {"this_property": ["r²SCAN DFPT Γ-point phonons, permittivity and Born charges with their ground state (40 atoms, 18 k-points): 52 min on 16 vCPUs (AMD EPYC)."]}}